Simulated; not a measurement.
{"series": "A free film of antipolar orthorhombic (Pbca) ZrO2 with (100) faces, 6 layers of cations thick, at its crystal's own lattice, with n × (NH3 taken up) on each face of the cell", "what_changes": "the number n", "about": "These values are gathered from the members' own records, and the series may have further members that aren't given here. A pair of members is compared in the methods that have both. The methods disagree on it if two put it in opposite orders, each by more than any stated margin, and it's otherwise too close to tell if one is within that margin. Signs are counted likewise. A percentage is null where the mean size is within the margin. Agreement between methods doesn't show that they're right.", "quantities": [{"quantity": "the mean surface energy of its two faces, against free NH3 at 0 K, in J/m²", "methods_and_checks": ["Single points, in VASP unless another code is named, on r²SCAN+rVV10 structures that the learned potential PET-MAD searched, at 0 K with static nuclei. One-shot HSE06 is HSE06's energy and levels on r²SCAN+rVV10's orbitals, without self-consistency. r²SCAN+rVV10's adsorption energies of water, with no vibrations, against 10 heats measured on oxides' powders: 39% off on average (our mark is 25%), and 10 are too large in size; the changes between them are 59% off (mark 50%), and 26 of 33 go the right way. This missed our marks. r²SCAN+rVV10's adsorption energies of water and ammonia, with no vibrations, against 6 from thermal desorption off single faces of TiO2 and MgO: 24% off on average (our mark is 25%), and 5 are too large in size; the changes between them are 40% off (mark 50%), and 6 of 6 go the right way. This met our marks. r²SCAN+rVV10's surface energies with water, against 7 measured on powders: 62% off on average (our mark is 25%), and 0 are too large in size; the changes between them are 92% off (mark 50%), and 13 of 17 go the right way. This missed our marks. A search with twice the effort, from another seed, found a lower form, by over 0.02 J/m², in 3 of 34 films with an ending or moved ions that keep their phase. The largest gain was 0.09 J/m², or 8% of their mean surface energy. The records give the forms so found, but a film with no such start may have missed as much."], "members": [{"member": "n = 1", "note": "The bare film that its change counts from is only metastable, 0.33 J/m² over one that has left the phase, in r²SCAN+rVV10.", "r²SCAN+rVV10": 1.167, "r²SCAN": 1.028, "PBEsol": 0.875, "LDA": 0.88, "one-shot HSE06": 0.986, "HSE06": 0.981}, {"member": "n = 2", "note": "The first empty level of the film lies so near the vacuum's that it may be a state of the vacuum. The bare film that its change counts from is only metastable, 0.33 J/m² over one that has left the phase, in r²SCAN+rVV10.", "r²SCAN+rVV10": 0.494, "r²SCAN": 0.485, "PBEsol": 0.327, "LDA": 0.047, "one-shot HSE06": 0.589, "HSE06": 0.582}], "agreement": {"margin": 0.02, "all methods": {"on_each_member's_sign": {"agree": 2, "disagree": 0}, "on_each_pair's_order": {"agree": 1, "disagree": 0}}, "r²SCAN against r²SCAN+rVV10": {"on_each_member's_sign": {"agree": 2, "disagree": 0}, "on_each_pair's_order": {"agree": 1, "disagree": 0}, "mean_difference": -0.074, "mean_absolute_difference_as_percent_of_the_mean_size": 8.9, "mean_absolute_difference_in_changes_between_members_as_percent_of_their_mean_size": 19.3}, "PBEsol against r²SCAN+rVV10": {"on_each_member's_sign": {"agree": 2, "disagree": 0}, "on_each_pair's_order": {"agree": 1, "disagree": 0}, "mean_difference": -0.23, "mean_absolute_difference_as_percent_of_the_mean_size": 27.6, "mean_absolute_difference_in_changes_between_members_as_percent_of_their_mean_size": 18.6}, "LDA against r²SCAN+rVV10": {"on_each_member's_sign": {"agree": 2, "disagree": 0}, "on_each_pair's_order": {"agree": 1, "disagree": 0}, "mean_difference": -0.367, "mean_absolute_difference_as_percent_of_the_mean_size": 44.2, "mean_absolute_difference_in_changes_between_members_as_percent_of_their_mean_size": 23.8}, "one-shot HSE06 against r²SCAN+rVV10": {"on_each_member's_sign": {"agree": 2, "disagree": 0}, "on_each_pair's_order": {"agree": 1, "disagree": 0}, "mean_difference": -0.043, "mean_absolute_difference_as_percent_of_the_mean_size": 16.6, "mean_absolute_difference_in_changes_between_members_as_percent_of_their_mean_size": 41.0}, "HSE06 against r²SCAN+rVV10": {"on_each_member's_sign": {"agree": 2, "disagree": 0}, "on_each_pair's_order": {"agree": 1, "disagree": 0}, "mean_difference": -0.049, "mean_absolute_difference_as_percent_of_the_mean_size": 16.5, "mean_absolute_difference_in_changes_between_members_as_percent_of_their_mean_size": 40.7}}}, {"quantity": "the film's energy over the compound's usual crystal, against free NH3 at 0 K, in meV per cation", "methods_and_checks": ["Single points, in VASP unless another code is named, on r²SCAN+rVV10 structures that the learned potential PET-MAD searched, at 0 K with static nuclei. One-shot HSE06 is HSE06's energy and levels on r²SCAN+rVV10's orbitals, without self-consistency. r²SCAN+rVV10's adsorption energies of water, with no vibrations, against 10 heats measured on oxides' powders: 39% off on average (our mark is 25%), and 10 are too large in size; the changes between them are 59% off (mark 50%), and 26 of 33 go the right way. This missed our marks. r²SCAN+rVV10's adsorption energies of water and ammonia, with no vibrations, against 6 from thermal desorption off single faces of TiO2 and MgO: 24% off on average (our mark is 25%), and 5 are too large in size; the changes between them are 40% off (mark 50%), and 6 of 6 go the right way. This met our marks. r²SCAN+rVV10's surface energies with water, against 7 measured on powders: 62% off on average (our mark is 25%), and 0 are too large in size; the changes between them are 92% off (mark 50%), and 13 of 17 go the right way. This missed our marks. A search with twice the effort, from another seed, found a lower form, by over 0.02 J/m², in 3 of 34 films with an ending or moved ions that keep their phase. The largest gain was 0.09 J/m², or 8% of their mean surface energy. The records give the forms so found, but a film with no such start may have missed as much."], "members": [{"member": "n = 1", "note": "The bare film that its change counts from is only metastable, 0.33 J/m² over one that has left the phase, in r²SCAN+rVV10.", "r²SCAN+rVV10": 345.9, "r²SCAN": 326.0, "PBEsol": 284.7, "LDA": 271.5, "one-shot HSE06": 329.1, "HSE06": 328.2}, {"member": "n = 2", "note": "The first empty level of the film lies so near the vacuum's that it may be a state of the vacuum. The bare film that its change counts from is only metastable, 0.33 J/m² over one that has left the phase, in r²SCAN+rVV10.", "r²SCAN+rVV10": 158.5, "r²SCAN": 174.8, "PBEsol": 132.2, "LDA": 39.5, "one-shot HSE06": 218.6, "HSE06": 217.1}], "agreement": {"margin": 3.0, "all methods": {"on_each_member's_sign": {"agree": 2, "disagree": 0}, "on_each_pair's_order": {"agree": 1, "disagree": 0}}, "r²SCAN against r²SCAN+rVV10": {"on_each_member's_sign": {"agree": 2, "disagree": 0}, "on_each_pair's_order": {"agree": 1, "disagree": 0}, "mean_difference": -1.8, "mean_absolute_difference_as_percent_of_the_mean_size": 7.2, "mean_absolute_difference_in_changes_between_members_as_percent_of_their_mean_size": 19.3}, "PBEsol against r²SCAN+rVV10": {"on_each_member's_sign": {"agree": 2, "disagree": 0}, "on_each_pair's_order": {"agree": 1, "disagree": 0}, "mean_difference": -43.8, "mean_absolute_difference_as_percent_of_the_mean_size": 17.3, "mean_absolute_difference_in_changes_between_members_as_percent_of_their_mean_size": 18.6}, "LDA against r²SCAN+rVV10": {"on_each_member's_sign": {"agree": 2, "disagree": 0}, "on_each_pair's_order": {"agree": 1, "disagree": 0}, "mean_difference": -96.7, "mean_absolute_difference_as_percent_of_the_mean_size": 38.3, "mean_absolute_difference_in_changes_between_members_as_percent_of_their_mean_size": 23.8}, "one-shot HSE06 against r²SCAN+rVV10": {"on_each_member's_sign": {"agree": 2, "disagree": 0}, "on_each_pair's_order": {"agree": 1, "disagree": 0}, "mean_difference": 21.7, "mean_absolute_difference_as_percent_of_the_mean_size": 15.2, "mean_absolute_difference_in_changes_between_members_as_percent_of_their_mean_size": 41.0}, "HSE06 against r²SCAN+rVV10": {"on_each_member's_sign": {"agree": 2, "disagree": 0}, "on_each_pair's_order": {"agree": 1, "disagree": 0}, "mean_difference": 20.5, "mean_absolute_difference_as_percent_of_the_mean_size": 15.1, "mean_absolute_difference_in_changes_between_members_as_percent_of_their_mean_size": 40.7}}}, {"quantity": "the film's gap, in eV", "methods_and_checks": ["Single points, in VASP unless another code is named, on r²SCAN+rVV10 structures that the learned potential PET-MAD searched, at 0 K with static nuclei. One-shot HSE06 is HSE06's energy and levels on r²SCAN+rVV10's orbitals, without self-consistency. The crystals' ionisation energies in HSE06, one-shot or self-consistent, against 9 from photoemission on oxides and GaN: 7% off on average (our mark is 10%), and 3 are too large in size; the changes between them are 71% off (mark 50%), and 24 of 27 go the right way. This missed our marks. A search with twice the effort, from another seed, found a lower form, by over 0.02 J/m², in 3 of 34 films with an ending or moved ions that keep their phase. The largest gain was 0.09 J/m², or 8% of their mean surface energy. The records give the forms so found, but a film with no such start may have missed as much. With hydrogen on the faces, the levels depend on which of several nearly tied arrangements is lowest. In 33 of our first 94 watered films with several forms, those within 0.1 eV of each other differed by over 0.5 eV in the vacuum's step, and by up to 1.9 eV, or 30% of an ionisation energy. One-shot gaps are wider than self-consistent ones by 10% in TiO2, 32% in CeO2, and within 5% of them in our other compounds that had both."], "members": [{"member": "n = 1", "note": "The bare film that its change counts from is only metastable, 0.33 J/m² over one that has left the phase, in r²SCAN+rVV10.", "r²SCAN+rVV10": 4.18, "one-shot HSE06": 5.38, "HSE06": 5.27}, {"member": "n = 2", "note": "The first empty level of the film lies so near the vacuum's that it may be a state of the vacuum. The bare film that its change counts from is only metastable, 0.33 J/m² over one that has left the phase, in r²SCAN+rVV10.", "r²SCAN+rVV10": 4.2, "one-shot HSE06": 4.83, "HSE06": 4.74}], "agreement": {"margin": 0.05, "all methods": {"on_each_member's_sign": {"agree": 2, "disagree": 0}, "on_each_pair's_order": {"agree": 0, "disagree": 0, "too_close_to_tell": 1}}, "one-shot HSE06 against r²SCAN+rVV10": {"on_each_member's_sign": {"agree": 2, "disagree": 0}, "on_each_pair's_order": {"agree": 0, "disagree": 0, "too_close_to_tell": 1}, "mean_difference": 0.915, "mean_absolute_difference_as_percent_of_the_mean_size": 21.8, "mean_absolute_difference_in_changes_between_members_as_percent_of_their_mean_size": null}, "HSE06 against r²SCAN+rVV10": {"on_each_member's_sign": {"agree": 2, "disagree": 0}, "on_each_pair's_order": {"agree": 0, "disagree": 0, "too_close_to_tell": 1}, "mean_difference": 0.815, "mean_absolute_difference_as_percent_of_the_mean_size": 19.5, "mean_absolute_difference_in_changes_between_members_as_percent_of_their_mean_size": null}}}, {"quantity": "the crystal's ionisation energy through the film's faces, as their mean, in eV", "methods_and_checks": ["Single points, in VASP unless another code is named, on r²SCAN+rVV10 structures that the learned potential PET-MAD searched, at 0 K with static nuclei. One-shot HSE06 is HSE06's energy and levels on r²SCAN+rVV10's orbitals, without self-consistency. The crystals' ionisation energies in HSE06, one-shot or self-consistent, against 9 from photoemission on oxides and GaN: 7% off on average (our mark is 10%), and 3 are too large in size; the changes between them are 71% off (mark 50%), and 24 of 27 go the right way. This missed our marks. A search with twice the effort, from another seed, found a lower form, by over 0.02 J/m², in 3 of 34 films with an ending or moved ions that keep their phase. The largest gain was 0.09 J/m², or 8% of their mean surface energy. The records give the forms so found, but a film with no such start may have missed as much. With hydrogen on the faces, the levels depend on which of several nearly tied arrangements is lowest. In 33 of our first 94 watered films with several forms, those within 0.1 eV of each other differed by over 0.5 eV in the vacuum's step, and by up to 1.9 eV, or 30% of an ionisation energy. One-shot gaps are wider than self-consistent ones by 10% in TiO2, 32% in CeO2, and within 5% of them in our other compounds that had both."], "members": [{"member": "n = 1", "note": "The bare film that its change counts from is only metastable, 0.33 J/m² over one that has left the phase, in r²SCAN+rVV10.", "r²SCAN+rVV10": 5.77, "one-shot HSE06": 6.52, "HSE06": 6.5}, {"member": "n = 2", "note": "The first empty level of the film lies so near the vacuum's that it may be a state of the vacuum. The bare film that its change counts from is only metastable, 0.33 J/m² over one that has left the phase, in r²SCAN+rVV10.", "r²SCAN+rVV10": 4.65, "one-shot HSE06": 5.41, "HSE06": 5.33}], "agreement": {"margin": 0.05, "all methods": {"on_each_member's_sign": {"agree": 2, "disagree": 0}, "on_each_pair's_order": {"agree": 1, "disagree": 0}}, "one-shot HSE06 against r²SCAN+rVV10": {"on_each_member's_sign": {"agree": 2, "disagree": 0}, "on_each_pair's_order": {"agree": 1, "disagree": 0}, "mean_difference": 0.755, "mean_absolute_difference_as_percent_of_the_mean_size": 14.5, "mean_absolute_difference_in_changes_between_members_as_percent_of_their_mean_size": 0.9}, "HSE06 against r²SCAN+rVV10": {"on_each_member's_sign": {"agree": 2, "disagree": 0}, "on_each_pair's_order": {"agree": 1, "disagree": 0}, "mean_difference": 0.705, "mean_absolute_difference_as_percent_of_the_mean_size": 13.5, "mean_absolute_difference_in_changes_between_members_as_percent_of_their_mean_size": 4.5}}}, {"quantity": "the energy of the change from the bare film, against free NH3 at 0 K, in eV for each (NH3 taken up)", "methods_and_checks": ["Single points, in VASP unless another code is named, on r²SCAN+rVV10 structures that the learned potential PET-MAD searched, at 0 K with static nuclei. One-shot HSE06 is HSE06's energy and levels on r²SCAN+rVV10's orbitals, without self-consistency. r²SCAN+rVV10's adsorption energies of water, with no vibrations, against 10 heats measured on oxides' powders: 39% off on average (our mark is 25%), and 10 are too large in size; the changes between them are 59% off (mark 50%), and 26 of 33 go the right way. This missed our marks. r²SCAN+rVV10's adsorption energies of water and ammonia, with no vibrations, against 6 from thermal desorption off single faces of TiO2 and MgO: 24% off on average (our mark is 25%), and 5 are too large in size; the changes between them are 40% off (mark 50%), and 6 of 6 go the right way. This met our marks. r²SCAN+rVV10's surface energies with water, against 7 measured on powders: 62% off on average (our mark is 25%), and 0 are too large in size; the changes between them are 92% off (mark 50%), and 13 of 17 go the right way. This missed our marks. A search with twice the effort, from another seed, found a lower form, by over 0.02 J/m², in 3 of 34 films with an ending or moved ions that keep their phase. The largest gain was 0.09 J/m², or 8% of their mean surface energy. The records give the forms so found, but a film with no such start may have missed as much."], "members": [{"member": "n = 1", "note": "The bare film that its change counts from is only metastable, 0.33 J/m² over one that has left the phase, in r²SCAN+rVV10.", "r²SCAN+rVV10": -1.588, "r²SCAN": -1.42, "PBEsol": -1.421, "LDA": -1.785, "one-shot HSE06": -1.284, "HSE06": -1.288}, {"member": "n = 2", "note": "The first empty level of the film lies so near the vacuum's that it may be a state of the vacuum. The bare film that its change counts from is only metastable, 0.33 J/m² over one that has left the phase, in r²SCAN+rVV10.", "r²SCAN+rVV10": -1.356, "r²SCAN": -1.164, "PBEsol": -1.168, "LDA": -1.589, "one-shot HSE06": -0.974, "HSE06": -0.977}], "agreement": {"margin": 0.03, "all methods": {"on_each_member's_sign": {"agree": 2, "disagree": 0}, "on_each_pair's_order": {"agree": 1, "disagree": 0}}, "r²SCAN against r²SCAN+rVV10": {"on_each_member's_sign": {"agree": 2, "disagree": 0}, "on_each_pair's_order": {"agree": 1, "disagree": 0}, "mean_difference": 0.18, "mean_absolute_difference_as_percent_of_the_mean_size": 12.2, "mean_absolute_difference_in_changes_between_members_as_percent_of_their_mean_size": 10.3}, "PBEsol against r²SCAN+rVV10": {"on_each_member's_sign": {"agree": 2, "disagree": 0}, "on_each_pair's_order": {"agree": 1, "disagree": 0}, "mean_difference": 0.178, "mean_absolute_difference_as_percent_of_the_mean_size": 12.1, "mean_absolute_difference_in_changes_between_members_as_percent_of_their_mean_size": 9.1}, "LDA against r²SCAN+rVV10": {"on_each_member's_sign": {"agree": 2, "disagree": 0}, "on_each_pair's_order": {"agree": 1, "disagree": 0}, "mean_difference": -0.215, "mean_absolute_difference_as_percent_of_the_mean_size": 14.6, "mean_absolute_difference_in_changes_between_members_as_percent_of_their_mean_size": 15.5}, "one-shot HSE06 against r²SCAN+rVV10": {"on_each_member's_sign": {"agree": 2, "disagree": 0}, "on_each_pair's_order": {"agree": 1, "disagree": 0}, "mean_difference": 0.343, "mean_absolute_difference_as_percent_of_the_mean_size": 23.3, "mean_absolute_difference_in_changes_between_members_as_percent_of_their_mean_size": 33.6}, "HSE06 against r²SCAN+rVV10": {"on_each_member's_sign": {"agree": 2, "disagree": 0}, "on_each_pair's_order": {"agree": 1, "disagree": 0}, "mean_difference": 0.34, "mean_absolute_difference_as_percent_of_the_mean_size": 23.1, "mean_absolute_difference_in_changes_between_members_as_percent_of_their_mean_size": 34.1}}}, {"quantity": "the mean surface stress, in N/m", "methods_and_checks": ["Single points, in VASP unless another code is named, on r²SCAN+rVV10 structures that the learned potential PET-MAD searched, at 0 K with static nuclei. One-shot HSE06 is HSE06's energy and levels on r²SCAN+rVV10's orbitals, without self-consistency. It hasn't been checked against measurements. A search with twice the effort, from another seed, found a lower form, by over 0.02 J/m², in 3 of 34 films with an ending or moved ions that keep their phase. The largest gain was 0.09 J/m², or 8% of their mean surface energy. The records give the forms so found, but a film with no such start may have missed as much."], "members": [{"member": "n = 1", "note": "The bare film that its change counts from is only metastable, 0.33 J/m² over one that has left the phase, in r²SCAN+rVV10.", "r²SCAN+rVV10": -0.97}, {"member": "n = 2", "note": "The first empty level of the film lies so near the vacuum's that it may be a state of the vacuum. The bare film that its change counts from is only metastable, 0.33 J/m² over one that has left the phase, in r²SCAN+rVV10.", "r²SCAN+rVV10": -1.13}]}]}